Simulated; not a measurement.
{"formula": "BaCuGaF6", "space_group": "C2", "property": "elastic stiffness", "method": {"name": "r²SCAN, from the stresses under small strains with the atoms relaxed, at 0 K", "program": "dft", "known_error": "In our tests of r²SCAN on semiconductors and insulators without moments, the bulk modulus was typically 6% from the measured one (167 crystals), and the shear modulus 4%, mostly too high (57)."}, "notes": ["The remaining notes are on the crystal's structure and ground state.", "r²SCAN puts Cu's and Ag's filled d levels too high, so such a compound's gap is typically 1 to 2 eV too narrow, and can close."], "caution": "Some of these results are doubtful; see the notes after them.", "structure": {"cell": {"a": 5.566, "b": 9.66, "c": 5.245, "beta": 92.63}, "sites": [["Ba", "2a", 0, 0, 0], ["Cu", "2b", 0, 0.3341, 0.5], ["Ga", "2b", 0, 0.678, 0.5], ["F", "4c", 0.1785, 0.543, 0.3359], ["F", "4c", 0.1846, 0.821, 0.3366], ["F", "4c", 0.2258, 0.693, 0.7764]], "relaxed_in": "r²SCAN", "starting_structure": "a calculated one from the Alexandria database"}, "values": {"bulk_modulus_GPa": null, "shear_modulus_GPa": null, "young_modulus_GPa": null, "poisson_ratio": null, "elastically_stable": null, "elastic_constants_GPa": null, "density_g_per_cm3": 4.53}, "ground_state": {"method": "r²SCAN", "program": "dft", "energy_above_hull_meV_per_atom": 127, "magnetic_order": "none"}, "notes_on_the_results": {"notes": ["A strain of about 1% moves atoms by up to 0.45 Å, and that cell ends about 3 meV per atom below the relaxed crystal. So the crystal is unstable, or only a small barrier keeps it from a lower structure, and there are no reliable elastic constants. Atoms of the site F1, counting that element's sites in the structure's order, move furthest, one of them roughly along [211], under the strain ε₅ = −1.5%, ε₆ = +1.5% (x along a and y in the plane of a and b).", "A linear fit to the stresses all the same gives, in GPa, C₁₁ = 110, C₁₂ = 37.3, C₁₃ = 49.6, C₂₂ = 47.8, C₂₃ = 23.6, C₃₃ = 57.5, C₄₄ = 11.4, C₅₅ = 21.6, C₆₆ = −26.5, C₁₅ = −1.7, C₂₅ = 7.6, C₃₅ = −6.9, C₄₆ = −13.5 (atoms relaxed under strains of about 1%, x along a and y in the plane of a and b). By those the crystal would be mechanically unstable, but such a fit can't show that it is. These numbers may be far off, and don't count as results.", "That fit includes the lower structure's stress, so its numbers aren't this crystal's."]}, "run_times": {"this_property": ["r²SCAN relaxation in a fixed cell for the elastic constants, 8 runs (9 atoms, 128 k-points): from 11 s (5 steps) to 29 s (9 steps) on 16 vCPUs (AMD EPYC), summing to 2.7 min."]}}